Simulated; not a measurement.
{"formula": "CuSe2O5", "space_group": "Pbcn", "property": "band gap", "method": {"name": "HSE06, without phonons or spin–orbit coupling", "program": "dft", "known_error": "In our tests on nine magnetic oxides of copper, HSE06's gap was always wider than the measured one, by 1.4 eV on average."}, "notes": ["Whether the gap is direct is judged in the zone of the magnetic cell, which is twice as large as the crystal's primitive cell and folds its bands.", "Excitations within a partly filled d shell can absorb light far below this gap.", "The remaining notes are on the crystal's structure and ground state.", "r²SCAN binds monovalent Cu in oxides too weakly against divalent Cu and the metal, by about 0.1 eV for each Cu atom in our test against measurement. So it makes Cu₂O unstable against CuO and Cu, though the real one is stable.", "r²SCAN can choose the wrong magnetic order, or give one to a crystal that really has none."], "caution": "The crystal's structure or ground state is in some doubt; see the notes after the results.", "values": {"band_gap_eV": 3.04, "gap_type": "direct", "least_direct_gap_eV": 3.04, "sizes_of_the_largest_moments_within_atomic_spheres_μB": {"Cu": 0.79}}, "measured": ["Measured on CuSe2O5 (monoclinic, C2/c): ordered moment 0.52 μB (single crystal, for Cu, 6 K, single-crystal neutron diffraction).", "Measured on CuSe2O5 (C2/c): ordered moment 0.52 μB (for Cu, at 6 K, by neutron diffraction, on a single crystal)."], "structure": {"cell": {"a": 6.696, "b": 10.731, "c": 5.859}, "sites": [["Cu", "4c", 0, 0.0647, 0.25], ["Se", "8d", 0.1281, 0.346, 0.0169], ["O", "4c", 0, 0.4286, 0.25], ["O", "8d", 0.1585, 0.0653, 0.5285], ["O", "8d", 0.1976, 0.2143, 0.1438]], "relaxed_in": "r²SCAN", "starting_structure": "a calculated one from the Alexandria database"}, "ground_state": {"method": "r²SCAN", "program": "dft", "energy_above_hull_meV_per_atom": 30, "band_gap_eV": 0.91, "magnetic_order": "antiferromagnetic"}, "notes_on_the_results": {"notes": ["The remaining notes are on the crystal's structure and ground state.", "The crystal lies 30 meV per atom above another structure of this formula, a measured one (COD 2211417) in space group C2/c."]}, "run_times": {"this_property": ["HSE06 single point with band energies (64 atoms, 6 k-points, bands at 3 k-points, spin-polarised): 4.2 min on 32 vCPUs (Intel Xeon)."]}}